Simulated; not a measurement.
{"formula": "SrLa2Se4", "space_group": "Cmcm", "property": "orbital make-up of the electronic states", "method": {"name": "r²SCAN+rVV10, with Löwdin's projections of the states", "program": "our DFT code", "known_error": "In our tests on 61 crystals, our DFT code and VASP agreed within 0.05 eV on a centre and 1 point on a share nine times in ten, but another choice of orbitals often changes a share by 10 to 60% of itself, and typically moves a centre by 0.1 eV, or by 0.3 for an early metal's d and 0.7 for a metal's p."}, "notes": ["Our DFT code projects the states on free atoms' orbitals, made orthogonal by Löwdin's method, and our own script averages over energy, so counts and shares are approximate.", "A shell's centre is the mean energy of the middle 80% of its filled states, over all its element's atoms, and its marks are the means around their 10% and 90% points. Its count includes its share of the bonds, so a formally empty shell has one too.", "Energies are from the valence-band top, and states are counted down to −12 eV, or −17 for La 5d and Se 4p. A shell may have gaps between its marks, so its centre is a mean and needn't be a level. Weight in a distant band can pull a mark far out, and the centre too.", "The shares of the highest filled and the lowest empty state are means over any states that are degenerate with them. Those within 0.3 eV can differ, since a flatter band nearby can outweigh that state.", "The rest of the states lies in shells that aren't named, such as most elements' outer s, or in no orbital, as between the atoms. Most metals' empty p shells aren't projected on, so their neighbours' counts and shares take in part of that weight.", "The empty d shell of Sr is projected on for the shares, and not for the counts.", "The d shells of Sr and La are wide enough to take in part of the neighbours' states, so their weight in the filled states can be too high.", "The f shell of La is empty in the free atom, so its count is mixed in from other states, and its weight in the filled states depends much on the projection.", "r²SCAN puts the empty f levels of La too low, so their share of the lowest empty states can be too high.", "These states are calculated without spin–orbit coupling, which would split Se 4p.", "The remaining notes are on the crystal's structure and ground state.", "The gap in r²SCAN+rVV10 is typically 20 to 30% too narrow, by our tests."], "caution": "The crystal's structure or ground state is in some doubt; see the notes after the results.", "structure": {"cell": {"a": 4.286, "b": 14.215, "c": 14.335}, "sites": [["Sr", "4c", 0, 0.1145, 0.25], ["La", "8f", 0, 0.3663, 0.0714], ["Se", "4a", 0, 0, 0], ["Se", "4c", 0, 0.463, 0.25], ["Se", "8f", 0, 0.2723, 0.6192]], "relaxed_in": "r²SCAN+rVV10", "starting_structure": "a calculated one from the Alexandria database"}, "values": {"filled_shells": {"La 5d": {"electrons_per_atom": 1.8, "centre_eV": null, "lower_mark_eV": null, "upper_mark_eV": -0.9}, "La 4f": {"electrons_per_atom": 0.2, "centre_eV": -0.94, "lower_mark_eV": -3.6, "upper_mark_eV": -0.3}, "Se 4p": {"electrons_per_atom": 4.9, "centre_eV": -1.41, "lower_mark_eV": -2.5, "upper_mark_eV": -0.4}}, "shares_within_0.3_eV_of_the_valence_band_top_percent": {"Se 4p": 87, "La 4f": 5, "La 5d": 4, "Sr 4d": 2, "the rest": 2}, "shares_within_0.3_eV_of_the_conduction_band_bottom_percent": {"La 5d": 77, "Se 4p": 7, "Sr 4d": 6, "La 4f": 5, "the rest": 4}, "shares_of_the_highest_filled_state_percent": {"Se 4p": 87, "La 4f": 9, "Sr 4d": 1, "La 5d": 1, "the rest": 2}, "shares_of_the_lowest_empty_state_percent": {"La 5d": 78, "Sr 4d": 10, "Se 4p": 6, "La 4f": 3, "the rest": 3}}, "ground_state": {"method": "r²SCAN+rVV10", "program": "our DFT code", "energy_above_hull_meV_per_atom": 82, "magnetic_order": "none"}, "notes_on_the_results": {"notes": ["Part of La 5d lies far down, among the s bands, which pull its lower mark down to −10.7 eV, and can pull its centre too, which comes out at −2.62 eV, so neither is given as a value.", "The remaining notes are on the crystal's structure and ground state.", "The crystal lies 82 meV per atom above another structure of this formula, one from the Materials Project in space group I-42d."]}, "run_times": {"this_property": ["Our DFT code, r²SCAN+rVV10 single point with density of states, 2 runs (14 atoms, 108 k-points, 784-point k-mesh for the density of states): 65 to 69 s each on 16 vCPUs (AMD EPYC).", "Of these, the runs added for the analysis of the shells (methods run: r²SCAN+rVV10) used 17 vCPU-minutes.", "Of these, the runs added for the analysis of the band edges (methods run: r²SCAN+rVV10) used 18 vCPU-minutes.", "A calculation may also rest on runs that weren't added for it."]}}